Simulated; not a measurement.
{"formula": "Zr3Se", "space_group": "P4_2/n", "property": "surface energy and work function", "of": {"face": "(0 0 1)", "termination": "Se (out of ZrSe), with Zr (out of ZrSe) at 0.41 Å and Zr at 1.34 Å beneath it as cut"}, "method": {"name": "r²SCAN on a slab", "program": "dft", "known_error": "In our r²SCAN tests, work functions were 0.2 eV too low on average and up to 0.7 (37 faces of 16 crystals), and five elements' mean surface energies within 21% of measurement; compounds' are untested."}, "notes": ["The surface stress is rough: in our test on one face of a metal, it went from 0.8 to 1.9 N/m with the mesh and the thickness.", "The cut isn't flat, but goes round some atoms.", "The cut breaks 26.7 Zr–Zr (3.05 to 3.44 Å) and 16.7 Zr–Se (2.77 to 2.93 Å) bonds per nm², for the two new faces together.", "The slab is bare and stoichiometric. A learned potential (PET-OMat) chose its cut and starting positions, from which r²SCAN relaxed it. A reconstruction may have been missed, and no other thickness was tried."], "values": {"surface_energy_J_per_m2": 1.52, "work_function_eV": 3.49, "tensile_surface_stress_averaged_over_directions_N_per_m": 1.8, "outer_atoms_move_out_from_slab_middle_A": {"Se": 0.0}}, "structure": {"origin_choice": 2, "cell": {"a": 10.951, "c": 5.499}, "sites": [["Zr", "8g", 0.0356, 0.5673, 0.2335], ["Zr", "8g", 0.1093, 0.2256, 0.035], ["Zr", "8g", 0.147, 0.6643, 0.7039], ["Se", "8g", 0.0437, 0.2129, 0.5399]], "relaxed_in": "r²SCAN", "starting_structure": "a calculated one from the Alexandria database", "slab": {"atoms": 64, "thickness_A": 11.0, "surface_cell": {"a": 10.95, "b": 10.95, "gamma": 90.0}}}, "ground_state": {"method": "r²SCAN", "program": "dft", "energy_above_hull_meV_per_atom": 5, "magnetic_order": "none"}, "notes_on_the_results": {"notes": ["Another cut of this face gives 1.65 J/m²."]}, "run_times": {"this_property": ["The learned potential PET-OMat, first guess at the structure, which DFT may not use (32 atoms): 11 s on 4 vCPUs (AMD EPYC).", "The learned potential PET-OMat, screening and relaxations of candidate slabs, 4 runs: from 60 s (at most 112 atoms, 1 face) to 2.7 min (at most 112 atoms, 12 faces) on 16 vCPUs, summing to 6.7 min.", "r²SCAN relaxation in a fixed cell (64 atoms, 21 k-points, cell with vacuum, 5 steps): 5 s on one H100 GPU.", "r²SCAN relaxation in a fixed cell (64 atoms, 16 k-points, cell with vacuum, 8 steps): 3.7 min on 16 vCPUs (AMD EPYC).", "r²SCAN single point, 3 runs: from 3 s (32 atoms, 300 k-points) to 6 s (64 atoms, 40 k-points, cell with vacuum) on one H100 GPU, summing to 15 s.", "r²SCAN single point, 2 runs (32 atoms): 82 s (360 k-points) and 1.7 min (300 k-points) on 16 vCPUs (AMD EPYC).", "r²SCAN relaxation in a fixed cell, 3 runs (cell with vacuum, 6 steps): from 99 s (32 atoms, 28 k-points) to 5.2 min (64 atoms, 16 k-points) on 16 vCPUs (Intel Xeon), summing to 9.2 min.", "r²SCAN single point, 3 runs (cell with vacuum): from 47 s to 2.1 min (both of those: 32 atoms, 50 k-points) on 16 vCPUs (Intel Xeon), summing to 4.8 min.", "Together these used 7.4 vCPU-hours and 20 s of an H100.", "These runs were for 5 cuts of its faces together."]}}